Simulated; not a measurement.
{"film": "amorphous InGaZnO₄ (cooled at 270 K/ps)", "defect": "one H in an oxygen vacancy", "method": "Plane-wave PAW DFT in VASP 6.6.1, with the potentials In_d, Ga_d_GW, Zn, O and H, at 450 eV, in a periodic amorphous cell of about 72 metal atoms, made self-consistent at the one k-point (¼, ¼, ¼). Each run begins with a rough one in PBEsol, which in a charged cell gives a BRMIX warning, as it starts from neutral atoms. Every run is a single point at a structure that r²SCAN relaxed in our DFT code, in a cell that a learned potential had quenched. A defect's structure is a minimum from a search about one site. It needn't be the lowest there, nor its charge the stable one. The cell has one defect for about 100 O, and a uniform background cancels any charge. Its O are matched to the perfect film's by the least movement, which also names any vacant site, and a distance from the defect is from the nearest of that site and its H. r²SCAN and LAK are meta-GGAs, and HSE06 is a screened hybrid. A hyperfine coupling, as ESR or ENDOR sees it, is between the cell's one unpaired electron and a nucleus, with the atoms at rest, scalar relativity and no spin–orbit coupling. It has an isotropic (Fermi contact) part and a dipolar one, and its principal values include both. The core's polarisation is included for O, and left out for the metals. The nuclear g-factors are 5.586 for ¹H, −0.758 for ¹⁷O, 1.231 for ¹¹⁵In, 1.344 for ⁶⁹Ga and 0.350 for ⁶⁷Zn, from PySCF's table. An atom's spin is that within its own sphere, so the atoms' spins add up to less than one, and H's small sphere holds only about 37% of a neutral H atom's. The spread is the share of the atoms over which the spin lies, by the participation ratio of their spins' sizes. The pattern's standard deviation is that in field of all the ESR lines together, resolved splittings included, from the couplings of all the cell's In, Ga and H, taken as those isotopes, over all directions, at a g of 2 and in a much greater field. It isn't one line's width, and where one nucleus gives most of it, ESR may see separate lines. In, Ga and Zn count as bonded to O within 2.65, 2.35 and 2.5 Å, and to H within 2.45, 2.2 and 2.25, and H to O within 1.3.", "film's_making": "The film is modelled by 8 cubic, periodic and stoichiometric cells of 168 atoms, with no surface and no hydrogen of their own. A learned potential cooled each from a melt, at 270 K/ps from 1,900 to 700 K, at no pressure. r²SCAN relaxed the cells to zero pressure, though a cube keeps a shear stress of about 1 GPa, and aged them: it put a vacancy (neutral, and +2) or a proton at each O, or a hydride beside each metal atom, relaxed, undid that and relaxed again, and kept any form that was over 0.04 eV lower with no O–O or metal–metal bond. A wider search can still find lower ones. A sputtered or ALD film isn't made so, and its structure may differ.", "known_errors": "Such a form is almost never the stable one, and many sites have none. Of about 2,100, 99% lay over the mean of the two neighbouring charges in HSE06, and a neutral H atom by 1.7 to 3.2 eV. In eight small radicals in r²SCAN, each element's largest principal values were on average within 3% of those of PySCF with all electrons. In another, whose spin lies in a p orbital of O, r²SCAN's isotropic part there was 50% too large, and HSE06's 4%. At a Zn with spin in its d shell, the core's term that is left out can exceed the isotropic coupling. In six defects' cells in r²SCAN, four k-points moved the largest isotropic coupling by at most 3%, though in three the gap closed, so a larger cell, which wasn't tried, might not hold the electron so. LAK's and HSE06's values are at r²SCAN's structure, and would differ at their own. No second code has repeated a film.", "lab_check": "Against the largest principal values at ten nuclei, of interstitial Zn in ZnSe, H in CaF₂, muonium in MgO and the radicals ZnH, GaO and InO, HSE06's median miss was 5%, with eight within 30%, which passes our bars of 15% and three quarters. r²SCAN's was 5%, and LAK's 6%. But the only Ga and In among them, in GaO and InO, were 46 and 68% too small in HSE06, 30 and 44% in r²SCAN, and 10 and 12% in LAK. We found no measured coupling of a vacancy, or in a film.", "series": "Hyperfine couplings: single H atoms in oxygen vacancies in amorphous InGaZnO₄ (cooled at 270 K/ps)", "cell": {"name": "cell 2, site 146", "atoms_with_no_defect": "In24 Ga24 Zn24 O96", "side_Å": 13.05, "film's_density_g/cm³": 5.75}, "charge": "0", "hydrogen_is": "H on metal", "metals_about_the_vacant_site_in_the_perfect_film": "InGaZn2", "atoms_within_4_Å_of_the_defect_or_described_below,_by_their_numbers_in_this_cell,_xyz_in_Å": "the vacant site: 0.05 -0.35 -0.34; H 167: 0.00 0.00 0.00; Ga 26: -1.11 -0.02 1.10; Zn 59: -1.30 -1.12 -2.22; Zn 63: 2.36 -1.27 -0.31; O 159: -1.37 0.73 -2.28; O 87: -2.78 0.09 0.17; O 88: 2.45 -0.12 -1.79; O 109: -1.21 -1.57 2.03; O 76: 2.44 -0.53 1.36; O 155: 1.54 2.43 0.00; In 21: 1.42 1.63 -1.93; O 79: -1.45 1.46 2.19; Ga 41: -2.72 1.36 -1.18; O 92: 2.20 -2.95 -1.06; In 8: 2.73 1.53 1.51; O 122: -2.07 -2.75 -1.83; O 125: -0.10 -2.01 -3.52; O 113: -2.19 2.94 -0.41; O 94: 1.29 1.61 3.27; Zn 69: 1.61 -3.03 -2.85; Zn 61: 0.59 4.11 -3.63; In 7: 1.68 4.48 -0.41", "electrons": "one more than O²⁻, OH⁻, H⁻ and H₂ need", "spin's_spread": {"r²SCAN": 0.029, "LAK": 0.028, "HSE06": 0.024}, "atom_with_the_most_spin_in_its_sphere": {"r²SCAN": "In 21", "LAK": "In 21", "HSE06": "In 21"}, "nuclei,_which_are_any_H_and_the_atoms_with_the_most_spin_or_contact_density": [{"nucleus": "¹H of atom 167", "neighbours_(and_how_many_O_each_metal_has)": "Ga at 1.56 Å (3 O); nearest O at 2.76 and 2.79 Å", "spin_in_s,_p_and_d": {"r²SCAN": "0.001 0.000 0.000", "LAK": "0.001 0.000 0.000", "HSE06": "0.001 0.000 0.000"}, "isotropic_coupling_MHz": {"r²SCAN": 5.4, "LAK": 4.6, "HSE06": 4.5}, "principal_values_MHz": {"r²SCAN": [3.9, 4.0, 8.1], "LAK": [3.1, 3.3, 7.3], "HSE06": [3.0, 3.1, 7.5]}}, {"nucleus": "¹¹⁵In of atom 21", "neighbours": "O at 2.04, 2.09 and 2.30 Å; nearest metal Zn at 3.12 Å", "from_the_defect_Å": 2.88, "in_the_perfect_film": "O at 2.05, 2.05, 2.11, 2.20 and 2.39 Å; nearest metal Zn at 3.03 Å", "moved_from_there_Å": 0.78, "spin_in_s,_p_and_d": {"r²SCAN": "0.195 0.109 -0.007", "LAK": "0.208 0.115 -0.011", "HSE06": "0.227 0.108 -0.003"}, "isotropic_coupling_MHz": {"r²SCAN": 6217, "LAK": 6626, "HSE06": 6466}, "principal_values_MHz": {"r²SCAN": [6114, 6115, 6424], "LAK": [6513, 6516, 6849], "HSE06": [6355, 6360, 6684]}}, {"nucleus": "¹⁷O of atom 155", "neighbours_(and_how_many_O_each_metal_has)": "In at 2.09 Å (3 O), In at 2.09 Å (6 O), In at 2.12 Å (6 O)", "from_the_defect_Å": 2.88, "in_the_perfect_film": "In at 2.06 Å (6 O), In at 2.11 Å (5 O), In at 2.13 Å (6 O)", "moved_from_there_Å": 0.39, "spin_in_s,_p_and_d": {"r²SCAN": "0.006 0.053 0.000", "LAK": "0.006 0.056 0.000", "HSE06": "0.006 0.054 0.000"}, "isotropic_coupling_MHz": {"r²SCAN": -49.2, "LAK": -50.5, "HSE06": -51.3}, "principal_values_MHz": {"r²SCAN": [-38.3, -38.9, -70.3], "LAK": [-40.1, -40.6, -70.7], "HSE06": [-40.0, -40.5, -73.3]}}, {"nucleus": "¹⁷O of atom 88", "neighbours_(and_how_many_O_each_metal_has)": "Zn at 1.88 Å (3 O), In at 2.04 Å (3 O), In at 2.08 Å (5 O)", "from_the_defect_Å": 2.81, "in_the_perfect_film": "Zn at 1.94 Å (4 O), In at 2.05 Å (5 O), In at 2.06 Å (5 O)", "moved_from_there_Å": 0.16, "spin_in_s,_p_and_d": {"r²SCAN": "0.004 0.049 0.000", "LAK": "0.004 0.050 0.000", "HSE06": "0.004 0.048 0.000"}, "isotropic_coupling_MHz": {"r²SCAN": -30.8, "LAK": -31.8, "HSE06": -32.6}, "principal_values_MHz": {"r²SCAN": [-20.6, -21.0, -50.9], "LAK": [-22.1, -22.6, -50.8], "HSE06": [-22.4, -22.7, -52.5]}}, {"nucleus": "⁶⁷Zn of atom 61", "neighbours": "O at 1.94, 1.97, 1.99 and 2.04 Å; nearest metal Ga at 2.80 Å", "from_the_defect_Å": 5.52, "in_the_perfect_film": "O at 1.89, 1.97, 1.97 and 1.99 Å; nearest metal Zn at 3.10 Å", "moved_from_there_Å": 0.34, "spin_in_s,_p_and_d": {"r²SCAN": "-0.001 0.001 0.013", "LAK": "-0.002 0.000 0.013", "HSE06": "0.000 0.002 0.010"}, "isotropic_coupling_MHz": {"r²SCAN": -5.7, "LAK": -9.7, "HSE06": -2.6}, "principal_values_MHz": {"r²SCAN": [-1.4, -7.4, -8.2], "LAK": [-5.2, -11.5, -12.4], "HSE06": [1.5, -4.2, -5.0]}}, {"nucleus": "¹¹⁵In of atom 8", "neighbours": "O at 2.09, 2.12, 2.20, 2.20, 2.27 and 2.29 Å; nearest metal Ga at 3.05 Å", "from_the_defect_Å": 3.47, "in_the_perfect_film": "O at 2.06, 2.08, 2.20, 2.23, 2.26 and 2.30 Å; nearest metal Ga at 3.03 Å", "moved_from_there_Å": 0.08, "spin_in_s,_p_and_d": {"r²SCAN": "0.003 0.003 0.001", "LAK": "0.002 0.004 0.001", "HSE06": "0.003 0.003 0.001"}, "isotropic_coupling_MHz": {"r²SCAN": 77.1, "LAK": 68.2, "HSE06": 77.6}, "principal_values_MHz": {"r²SCAN": [72.6, 73.0, 85.6], "LAK": [63.6, 63.8, 77.1], "HSE06": [73.2, 73.4, 86.3]}}, {"nucleus": "¹¹⁵In of atom 7", "neighbours": "O at 2.02, 2.07, 2.09, 2.25, 2.31 and 2.52 Å; nearest metal Ga at 3.00 Å", "from_the_defect_Å": 4.8, "in_the_perfect_film": "O at 2.04, 2.05, 2.13, 2.24, 2.31 and 2.56 Å; nearest metal In at 3.19 Å", "moved_from_there_Å": 0.22, "spin_in_s,_p_and_d": {"r²SCAN": "-0.001 -0.002 0.000", "LAK": "-0.001 -0.002 -0.001", "HSE06": "-0.001 -0.001 0.000"}, "isotropic_coupling_MHz": {"r²SCAN": -21.4, "LAK": -28.6, "HSE06": -22.8}, "principal_values_MHz": {"r²SCAN": [-20.5, -21.7, -21.9], "LAK": [-27.3, -29.1, -29.5], "HSE06": [-22.0, -22.9, -23.5]}}], "ESR_pattern's_standard_deviation_mT": {"whole": {"r²SCAN": 638.2, "LAK": 680.1, "HSE06": 663.7}, "without_the_nucleus_that_adds_most": {"r²SCAN": 9.4, "LAK": 8.2, "HSE06": 9.2}}, "run_times": ["r²SCAN single point with spin, and hyperfine couplings, in VASP (168 atoms): 1,615 s on 16 vCPUs (Intel Xeon).", "LAK single point with spin, and hyperfine couplings, in VASP (168 atoms): 2,368 s on 16 vCPUs (AMD EPYC).", "HSE06 single point with spin, and hyperfine couplings, in VASP (168 atoms): 4,485 s on 32 vCPUs (AMD EPYC)."]}